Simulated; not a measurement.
{"formula": "BaCaInN", "space_group": "Cmcm", "property": "band gap", "method": {"name": "HSE06, without phonons or spin–orbit coupling, but for the values that name the coupling", "program": "dft", "known_error": "In our tests HSE06 closed several narrow gaps, of up to 0.3 eV, and an optical one of 0.75 eV. A zero can also be false where the real crystal has a lower symmetry."}, "notes": ["The calculation keeps the crystal's symmetry, so it could miss a gap that needs orbitals or charges to order, or atoms to pair."], "values": {"band_gap_eV": 0.0, "band_gap_with_spin_orbit_eV": 0.0}, "structure": {"cell": {"a": 3.719, "b": 23.007, "c": 4.947}, "sites": [["Ba", "4c", 0, 0.1232, 0.25], ["Ca", "4c", 0, 0.2734, 0.25], ["In", "4c", 0, 0.4672, 0.25], ["N", "4c", 0, 0.7068, 0.25]], "relaxed_in": "r²SCAN+rVV10", "starting_structure": "a calculated one, made by putting other elements into a structure from the Materials Project or the Crystallography Open Database and relaxing it with the learned potential PET-OMat"}, "ground_state": {"method": "r²SCAN+rVV10", "program": "dft", "energy_above_hull_meV_per_atom": 50, "band_gap_eV": 0.0, "magnetic_order": "none"}, "notes_on_the_results": {"notes": ["When HSE06 is made self-consistent with spin–orbit coupling, there is still no gap."]}, "run_times": {"this_property": ["HSE06 single point with band energies (8 atoms, 100 k-points, bands at 10 k-points): 16 s on 16 vCPUs (AMD EPYC).", "r²SCAN+SOC single point with band energies (8 atoms, 189 k-points, with a search for the band edges over many further k-points): 21 s on 16 vCPUs (AMD EPYC).", "HSE06+SOC single point with band energies (8 atoms, 100 k-points, bands at 4 k-points): 3.0 min on 16 vCPUs (AMD EPYC).", "r²SCAN single point, 2 runs (8 atoms): 8 s (48 k-points) and 24 s (450 k-points) on 4 vCPUs (AMD EPYC).", "r²SCAN single point with band energies (8 atoms, 336 k-points, bands at 227 k-points): 11 s on 16 vCPUs (AMD EPYC).", "Together these used 62 vCPU-minutes."]}}